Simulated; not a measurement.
{"formula": "TaWS4", "space_group": "Cmm2", "property": "Bader charges", "method": {"name": "r²SCAN+rVV10, with Bader's analysis of the density", "program": "our DFT code", "known_error": "In our tests on over 100 crystals, our DFT code's and VASP's mean charges of an element differed by 0.01 e in the median, and by about 0.3 e at most, in perchlorates, where our DFT code's match a calculation with all the electrons."}, "notes": ["Sites are numbered by element in the order of the structure's list, and are given only where an element's atoms differ by 0.05 e or more.", "A Bader charge is not an oxidation state: in a salt it's usually smaller, and in an alloy it also counts how the atoms share the space.", "Our own script averages the atoms' charges, and gives any maximum of the density on a bond between two like atoms of a non-metal or metalloid to those atoms.", "Electrons between the atoms, as in an electride, count as an atom's unless the density has a maximum there.", "The values leave out spin–orbit coupling."], "structure": {"cell": {"a": 3.26, "b": 12.374, "c": 5.64}, "sites": [["Ta", "2a", 0, 0, 0], ["W", "2b", 0, 0.5, 0.4926], ["S", "4e", 0, 0.1237, 0.6577], ["S", "4e", 0, 0.374, 0.1657]], "relaxed_in": "r²SCAN+rVV10", "starting_structure": "a calculated one from the Open Quantum Materials Database"}, "values": {"mean_charges_e": {"Ta": 1.87, "W": 1.45, "S": -0.83}, "charges_of_unlike_sites_e": {"S1": -0.8, "S2": -0.86}, "mean_basin_volumes_Å3": {"Ta": 12.0, "W": 13.3, "S": 22.1}}, "ground_state": {"method": "r²SCAN+rVV10", "program": "our DFT code", "energy_above_hull_meV_per_atom": 17, "magnetic_order": "none"}, "run_times": {"this_property": ["Our DFT code, r²SCAN+rVV10 single point with Bader charges (6 atoms, 750 k-points): 40 s on 4 vCPUs (Intel Xeon)."]}}